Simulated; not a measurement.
{"formula": "WMoCo", "space_group": "Fddd", "property": "plasma frequency and Fermi velocity", "method": {"name": "r²SCAN", "program": "The DFT code and BoltzTraP2 26.3.1", "known_error": "In our tests on 28 metals, its plasma frequencies missed the measured ones by 13% in the median and were mostly too high, most of all in the magnets Fe and FeSn, at 1.7 and 2.6 times the measured."}, "notes": ["BoltzTraP2 interpolated the bands from 560 irreducible k-points. The sums over the Fermi surface are at 300 K, without spin–orbit coupling. The plasma frequency is Drude's, unscreened. All electrons are taken to have one mean free path λ, which isn't calculated. Correlations that make electrons heavier are left out.", "The remaining notes are on the crystal's structure and ground state.", "r²SCAN puts the magnetic metals Cr, Fe and Co too low in energy beside many of their compounds, so one that has been made can seem unstable, most of all where that element is among its competing phases."], "structure": {"origin_choice": 2, "cell": {"a": 4.852, "b": 8.286, "c": 16.6}, "sites": [["W", "16f", 0.125, 0.2965, 0.125], ["Mo", "16g", 0.125, 0.125, 0.5468], ["Co", "16g", 0.125, 0.125, 0.0014]], "relaxed_in": "r²SCAN", "starting_structure": "a calculated one from the Alexandria database"}, "values": {"plasma_frequency_eV": 2.68, "rms_fermi_velocity_1e5_m_per_s": 2.36, "resistivity_times_mean_free_path_1e-16_ohm_m2": 17.2, "lowest_plasma_frequency_eV": 2.42, "highest_plasma_frequency_eV": 3.13, "resistivity_times_mean_free_path_along_best_axis_1e-16_ohm_m2": 12.9, "resistivity_times_mean_free_path_along_worst_axis_1e-16_ohm_m2": 20.8}, "ground_state": {"method": "r²SCAN", "program": "dft", "energy_above_hull_meV_per_atom": 119, "magnetic_order": "none"}, "notes_on_the_results": {"notes": ["The plasma frequency is 3.13 eV along a, 2.43 along c and 2.42 along b, with a root mean square of 2.68. On their own k-mesh, these sums have 0.69 states per eV and atom at the Fermi level.", "The resistivity times λ is 12.9 × 10⁻¹⁶ Ω m² along a, 20.5 along c and 20.8 along b, with a harmonic mean of 17.2."]}, "run_times": {"this_property": ["r²SCAN single point with band energies, 5 runs (12 atoms, 256 k-points): from 12 s (bands at 88 k-points) to 50 s (bands at 560 k-points) on 16 vCPUs (Intel Xeon), summing to 2.2 min.", "BoltzTraP2, band interpolation and Boltzmann transport, 3 runs (12 atoms, 8 bands): from 5 s (88 irreducible k-points) to 8 s (560 irreducible k-points) on 4 vCPUs (AMD EPYC), summing to 19 s.", "Together these used 37 vCPU-minutes."]}}